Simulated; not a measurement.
{"formula": "TiBr2Cl", "space_group": "Amm2", "property": "magnetic ground state among collinear orders", "method": {"name": "r²SCAN+U+rVV10 (U = 1.4 eV on Ti)", "program": "dft", "known_error": "On oxides and halides with a U in our tests, it told rightly whether a magnet has a net moment or is an antiferromagnet in 158 of 184, missed measured ordered moments by 0.3 μB on average, and gave an order to 10 of 11 that really have none. Its competing phases and elements may have used any of our builds. Put on one zero, their energies agreed within 0.13 meV per atom in nine of ten, but about one magnetic run in fifty ended in another state."}, "notes": ["The moments are spins alone, and a site's is that within a sphere whose radius is about 0.4 of its atom's shortest bond.", "In our tests on five chlorides and bromides, the gap in r²SCAN with a U was up to 1.5 eV too narrow.", "A U can give moments to a compound with one d electron that really has none, as it does the metal SrVO₃, and VO₂, whose ions really pair."], "caution": "Some of these results are doubtful; see the notes after them.", "values": {"magnetic_order": "antiferromagnetic", "kind_of_order_is_decided_in_this_method": true, "net_moment_μB_per_formula_unit": 0.0, "site_moments_μB": {"Ti": [0.76, -0.76]}, "list_of_orders": [{"order": "the ground state's order (spins opposed in all of the Ti–Ti pairs at 3.00 Å, all at 3.08 Å and half at 6.47 Å)", "energy_meV_per_magnetic_atom": -130}, {"order": "spins opposed in all of the Ti–Ti pairs at 3.00 Å, all at 3.08 Å and all at 6.47 Å", "energy_meV_per_magnetic_atom": -130}, {"order": "spins opposed in all of the Ti–Ti pairs at 3.00 Å, all at 3.08 Å and none at 6.47 Å", "energy_meV_per_magnetic_atom": -130}, {"order": "spins opposed in all of the Ti–Ti pairs at 3.00 Å, none at 3.08 Å and all at 6.47 Å", "energy_meV_per_magnetic_atom": -61}, {"order": "parallel spins", "energy_meV_per_magnetic_atom": 0}]}, "structure": {"cell": {"a": 6.075, "b": 11.164, "c": 6.537}, "sites": [["Ti", "4c", 0.2534, 0, 0], ["Br", "2a", 0, 0, 0.3179], ["Br", "2b", 0.5, 0, 0.6785], ["Br", "4d", 0, 0.1615, 0.8455], ["Cl", "4e", 0.5, 0.1494, 0.1456]], "relaxed_in": "r²SCAN+U+rVV10 (U = 1.4 eV on Ti)", "starting_structure": "a calculated one from the Open Quantum Materials Database"}, "ground_state": {"method": "r²SCAN+U+rVV10", "program": "dft", "energy_above_hull_meV_per_atom": 27}, "notes_on_the_results": {"notes": ["By their coarse meshes of k-points, the list's energies can be several meV off.", "Spins are opposed in all of the Ti–Ti pairs at 3.00 Å and in all at 3.08 Å.", "This is the lowest state found from 24 collinear starts. The list's distances and energies, per Ti, are from rougher runs with fewer k-points, on one structure close to the final one. With the two compared states relaxed and with the full k-points, this state lies 78 meV per Ti below parallel spins. The list leaves out further states, from −42 up.", "Parallel spins gain 174 meV per Ti over the state without moments, to which they first led, when they are relaxed from the opposed order's symmetrised structure, with the net moment held at 2 μB in the primitive cell. That shifts atoms by up to 0.12 Å, and the gain includes any tilts or other moves that come with it. The comparison of the orders is with that state.", "The electrons with a U may settle in several states, and this is the lowest that a search found in this cell. A run that starts from free atoms' orbitals, with high parallel spins, ends instead in a metal. That lies 29 meV per atom above the lowest state that a search of the orbitals finds, with both on a starting guess that a learned potential had relaxed and DFT hadn't."]}}